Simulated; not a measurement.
{"material": "Hf(0001) on NaCl(001) (rock salt structure)", "family": "metal films on oxides and halides", "design": {"metal": "Hf(0001)", "substrate": "NaCl(001)"}, "interface": "Hf(0001) on NaCl(001) (rock salt structure)", "metal_structure": "hcp", "model": "A clean film on a clean face, at 0 K. It is strained to a common cell with at least six of its atoms to a layer, and never to a smaller one or a multiple of that, even where the two lattices match, so it usually meets the face at many different sites. The work of adhesion is the work to part them, or twice the metal's surface energy if that is less. The contact angle follows from it by the Young–Dupré equation.", "method": "r²SCAN+rVV10 with PAW, in the DFT code. The learned potential PET-MAD searched for the face's reconstruction and the film's placing, and DFT relaxed the lowest that it found, with the ceramic's lower half held and the film's outer layers rigid. There is no dipole correction. Each material's crystal, the ceramic's surface energy and the metal's were calculated once beforehand, and aren't among this design's timed runs. The crystals are from the DFT code, and a surface energy whose method isn't given above is from the DFT code.", "check_against_measurements": {"summary": "The work of adhesion was compared with published wetting, mostly read at second hand (Harding 1970, Ogino 1973, Li 1992, Gladkikh 2015, and others). Nearly all is of liquid drops, whose works were divided by 0.78, the median ratio of the liquids' measured tensions to the calculated surface energies. On 46 pairs, changes were 0.73 J/m² off, against 0.84 for predicting none, but changes of substrate alone were no better than predicting none, and Fe, Co and Ni on silica came out about 1 J/m² too low. So the least change is supported only for a change of metal. A single contact angle, fitted to all pairs, does better, at 0.60. Pairs that reacted in the laboratory were left out, though some are allowed here, such as Ti on MgO. The angle was not scored, and the height and the barrier are unchecked. Three pairs that were found later, on Y₂O₃ and BaTiO₃, were missed by 0.4 to 0.6 J/m², and leave those figures nearly as they are. Only 16 of the listed crystals were compared, so the rest are unchecked, as are films of Sb, Bi and compounds.", "properties": {"work of adhesion": {"bar": "missed, with an error in a change of 0.73 J/m² where at most 0.45 was allowed, and 73% of signs right where 80% were needed", "least_change_taken_as_resolved": "0.8 J/m²"}}, "failed": {"a work of adhesion's change between two substrates": "an error in a change of 0.68 J/m², against a bar of 0.45 and 0.60 for predicting no change"}}, "work_of_adhesion_J_per_m2": 0.45, "work_to_part_J_per_m2": 0.45, "work_to_part_before_sides_relax_J_per_m2": 0.62, "work_to_part_by_PET_MAD_J_per_m2": 0.38, "given_back_as_sides_relax_J_per_m2": {"film": 0.15, "ceramic": 0.02}, "contact_angle_degrees": 143, "metal_surface_energy_J_per_m2": 2.17, "ceramic_surface_energy_mean_of_both_faces_J_per_m2": 0.27, "first_layer_above_highest_ceramic_atom_angstrom": 3.07, "first_layer_to_nearest_ceramic_atom": {"Hf–Na": {"least_angstrom": 3.44, "mean_angstrom": 3.64, "film_atoms": 14, "film_atoms_near_the_least": 11, "near_means_within_angstrom": 0.35}, "Hf–Cl": {"least_angstrom": 2.66, "mean_angstrom": 3.61, "film_atoms": 14, "film_atoms_near_the_least": 3, "near_means_within_angstrom": 0.35}}, "in_the_top_angstrom_of_a_cell_of_the_bare_face": "1 Cl and 1 Na", "area_angstrom2": 124.0, "film_principal_strains": [0.0089, -0.0014], "angle_as_laid_between_film_shortest_in_plane_bond_and_face_shortest_repeat_degrees": 15.3, "k_mesh": [5, 1, 1], "electron_barrier_with_HSE06_edges_eV": 2.08, "ceramic_HSE06_gap_on_its_mesh_eV": 6.65, "barrier_range_over_the_middle_atoms_eV": 0.34, "barrier_definition": "The bulk's HSE06 conduction edge, lined up on the electrostatic potential at the slab's middle atoms, less the slab's r²SCAN+rVV10 Fermi level. The range is the span of those atoms' line-ups. That span is between single sites of a thin, relaxed slab, and isn't the mean's error. In 173 test designs the innermost atoms alone moved the mean by at most about 0.25 eV.", "structure_relaxed_by_PET_MAD": {"cell_angstrom": [[3.937, 3.937, 0.0], [-15.746, 15.746, 0.0], [0.0, 0.0, 27.45]], "elements": ["Na", "Na", "Na", "Na", "Na", "Na", "Na", "Na", "Cl", "Cl", "Cl", "Cl", "Cl", "Cl", "Cl", "Cl", "Na", "Na", "Na", "Na", "Na", "Na", "Na", "Na", "Cl", "Cl", "Cl", "Cl", "Cl", "Cl", "Cl", "Cl", "Na", "Na", "Na", "Na", "Na", "Na", "Na", "Na", "Cl", "Cl", "Cl", "Cl", "Cl", "Cl", "Cl", "Cl", "Hf", "Hf", "Hf", "Hf", "Hf", "Hf", "Hf", "Hf", "Hf", "Hf", "Hf", "Hf", "Hf", "Hf", "Hf", "Hf", "Hf", "Hf", "Hf", "Hf", "Hf", "Hf", "Hf", "Hf", "Hf", "Hf", "Hf", "Hf", "Hf", "Hf", "Hf", "Hf", "Hf", "Hf", "Hf", "Hf", "Hf", "Hf", "Hf", "Hf", "Hf", "Hf", "Hf", "Hf", "Hf", "Hf", "Hf", "Hf", "Hf", "Hf", "Hf", "Hf", "Hf", "Hf", "Hf", "Hf"], "positions_angstrom": [[-9.84, 13.779, 5.595], [-13.776, 13.779, 5.595], [-5.903, 9.842, 5.595], [-9.84, 9.842, 5.595], [-1.966, 5.905, 5.595], [-5.903, 5.905, 5.595], [-13.776, 17.715, 5.595], [-1.966, 1.969, 5.595], [-11.808, 11.81, 5.5], [-11.808, 15.746, 5.5], [-7.872, 7.873, 5.5], [-7.872, 11.81, 5.5], [-3.935, 3.937, 5.5], [-3.935, 7.873, 5.5], [-15.745, 15.746, 5.5], [0.001, 3.937, 5.5], [-11.81, 11.81, 8.342], [-11.81, 15.746, 8.342], [-7.873, 7.873, 8.342], [-7.873, 11.81, 8.342], [-3.937, 3.937, 8.342], [-3.937, 7.873, 8.342], [0.0, 0.0, 8.342], [-0.0, 3.937, 8.342], [-9.842, 13.778, 8.342], [-13.778, 13.778, 8.342], [-5.905, 9.842, 8.342], [-9.842, 9.842, 8.342], [-1.968, 5.905, 8.342], [-5.905, 5.905, 8.342], [1.968, 1.968, 8.342], [-1.968, 1.968, 8.342], [-9.769, 13.722, 11.098], [-13.833, 13.845, 11.167], [-5.956, 9.918, 11.101], [-9.838, 9.841, 11.148], [-1.998, 5.92, 11.153], [-5.835, 5.849, 11.167], [-13.755, 17.677, 11.166], [-1.958, 1.988, 11.123], [-11.85, 11.886, 11.236], [-11.694, 15.653, 11.284], [-7.791, 7.827, 11.241], [-7.87, 11.815, 11.05], [-3.918, 3.907, 11.081], [-4.024, 7.987, 11.279], [-15.778, 15.767, 11.095], [0.024, 3.95, 11.246], [-3.026, 3.077, 14.395], [-0.0, 3.906, 13.942], [-5.393, 5.384, 14.564], [-2.244, 6.139, 14.569], [-7.599, 7.608, 13.969], [-4.432, 8.407, 14.043], [-9.844, 9.802, 14.576], [-6.673, 10.613, 14.498], [-12.044, 12.053, 13.967], [-9.032, 12.977, 14.488], [-14.265, 14.254, 14.568], [-11.244, 15.216, 14.05], [-16.558, 16.622, 14.373], [-13.506, 17.405, 14.574], [-3.561, 4.826, 16.892], [-0.381, 5.707, 16.834], [-5.77, 7.265, 16.81], [-2.74, 7.949, 16.881], [-8.026, 9.338, 16.868], [-4.8, 10.238, 16.788], [-10.316, 11.631, 16.86], [-7.229, 12.428, 16.887], [-12.392, 13.886, 16.818], [-9.415, 14.854, 16.783], [-14.829, 16.092, 16.892], [-11.703, 16.915, 16.885], [-1.211, 2.686, 16.806], [-13.945, 19.282, 16.826], [-3.061, 3.095, 19.437], [0.032, 3.938, 19.437], [-5.31, 5.344, 19.437], [-2.217, 6.188, 19.437], [-7.56, 7.594, 19.437], [-4.467, 8.437, 19.437], [-9.809, 9.843, 19.437], [-6.716, 10.687, 19.437], [-12.059, 12.092, 19.437], [-8.966, 12.936, 19.437], [-14.308, 14.342, 19.437], [-11.215, 15.186, 19.437], [-16.558, 16.592, 19.437], [-13.465, 17.435, 19.437], [-3.53, 4.875, 21.95], [-0.436, 5.719, 21.95], [-5.779, 7.125, 21.95], [-2.686, 7.968, 21.95], [-8.028, 9.374, 21.95], [-4.935, 10.218, 21.95], [-10.278, 11.624, 21.95], [-7.185, 12.467, 21.95], [-12.527, 13.873, 21.95], [-9.434, 14.717, 21.95], [-14.777, 16.123, 21.95], [-11.684, 16.966, 21.95], [-1.28, 2.626, 21.95], [-13.933, 19.216, 21.95]]}, "structure_relaxed_by_DFT": {"cell_angstrom": [[3.937, 3.937, 0.0], [-15.746, 15.746, 0.0], [0.0, 0.0, 27.45]], "elements": ["Na", "Na", "Na", "Na", "Na", "Na", "Na", "Na", "Cl", "Cl", "Cl", "Cl", "Cl", "Cl", "Cl", "Cl", "Na", "Na", "Na", "Na", "Na", "Na", "Na", "Na", "Cl", "Cl", "Cl", "Cl", "Cl", "Cl", "Cl", "Cl", "Na", "Na", "Na", "Na", "Na", "Na", "Na", "Na", "Cl", "Cl", "Cl", "Cl", "Cl", "Cl", "Cl", "Cl", "Hf", "Hf", "Hf", "Hf", "Hf", "Hf", "Hf", "Hf", "Hf", "Hf", "Hf", "Hf", "Hf", "Hf", "Hf", "Hf", "Hf", "Hf", "Hf", "Hf", "Hf", "Hf", "Hf", "Hf", "Hf", "Hf", "Hf", "Hf", "Hf", "Hf", "Hf", "Hf", "Hf", "Hf", "Hf", "Hf", "Hf", "Hf", "Hf", "Hf", "Hf", "Hf", "Hf", "Hf", "Hf", "Hf", "Hf", "Hf", "Hf", "Hf", "Hf", "Hf", "Hf", "Hf", "Hf", "Hf"], "positions_angstrom": [[-9.84, 13.779, 5.595], [-13.776, 13.779, 5.595], [-5.903, 9.842, 5.595], [-9.84, 9.842, 5.595], [-1.966, 5.905, 5.595], [-5.903, 5.905, 5.595], [-13.776, 17.715, 5.595], [-1.966, 1.969, 5.595], [-11.808, 11.81, 5.5], [-11.808, 15.746, 5.5], [-7.872, 7.873, 5.5], [-7.872, 11.81, 5.5], [-3.935, 3.937, 5.5], [-3.935, 7.873, 5.5], [-15.745, 15.746, 5.5], [0.001, 3.937, 5.5], [-11.81, 11.81, 8.342], [-11.81, 15.746, 8.342], [-7.873, 7.873, 8.342], [-7.873, 11.81, 8.342], [-3.937, 3.937, 8.342], [-3.937, 7.873, 8.342], [0.0, 0.0, 8.342], [0.0, 3.937, 8.342], [-9.842, 13.778, 8.342], [-13.778, 13.778, 8.342], [-5.905, 9.842, 8.342], [-9.842, 9.842, 8.342], [-1.968, 5.905, 8.342], [-5.905, 5.905, 8.342], [1.968, 1.968, 8.342], [-1.968, 1.968, 8.342], [-9.844, 13.754, 11.13], [-13.812, 13.868, 11.106], [-5.92, 9.834, 11.132], [-9.822, 9.854, 11.185], [-1.972, 5.98, 11.12], [-5.808, 5.866, 11.1], [-13.698, 17.704, 11.116], [-1.976, 1.956, 11.128], [-11.88, 11.846, 11.316], [-11.745, 15.73, 11.103], [-7.824, 7.794, 11.316], [-7.856, 11.82, 11.04], [-3.869, 3.931, 11.063], [-3.946, 7.93, 11.107], [-15.748, 15.808, 11.064], [-0.011, 3.916, 11.31], [-3.142, 2.971, 14.439], [-0.02, 3.888, 13.969], [-5.486, 5.264, 14.54], [-2.307, 6.006, 14.578], [-7.66, 7.592, 13.99], [-4.577, 8.375, 14.337], [-9.938, 9.716, 14.616], [-6.782, 10.569, 14.502], [-12.064, 11.998, 13.988], [-9.085, 12.871, 14.497], [-14.386, 14.164, 14.546], [-11.282, 15.074, 14.337], [-16.678, 16.51, 14.431], [-13.643, 17.344, 14.573], [-3.684, 4.724, 16.846], [-0.476, 5.567, 16.797], [-5.908, 7.114, 16.761], [-2.843, 7.837, 16.825], [-8.091, 9.215, 16.814], [-4.926, 10.173, 16.76], [-10.434, 11.561, 16.815], [-7.344, 12.309, 16.874], [-12.536, 13.741, 16.765], [-9.477, 14.725, 16.76], [-14.926, 15.969, 16.844], [-11.816, 16.807, 16.827], [-1.298, 2.604, 16.759], [-14.08, 19.176, 16.794], [-3.183, 2.969, 19.406], [-0.09, 3.813, 19.406], [-5.432, 5.219, 19.406], [-2.339, 6.062, 19.406], [-7.682, 7.468, 19.406], [-4.589, 8.312, 19.406], [-9.931, 9.718, 19.406], [-6.838, 10.561, 19.406], [-12.181, 11.967, 19.406], [-9.088, 12.811, 19.406], [-14.43, 14.217, 19.406], [-11.337, 15.06, 19.406], [-16.68, 16.466, 19.406], [-13.587, 17.31, 19.406], [-3.652, 4.75, 21.92], [-0.559, 5.594, 21.92], [-5.901, 7.0, 21.92], [-2.808, 7.843, 21.92], [-8.151, 9.249, 21.92], [-5.058, 10.092, 21.92], [-10.4, 11.498, 21.92], [-7.307, 12.342, 21.92], [-12.65, 13.748, 21.92], [-9.557, 14.592, 21.92], [-14.899, 15.997, 21.92], [-11.806, 16.841, 21.92], [-1.402, 2.5, 21.92], [-14.056, 19.09, 21.92]]}, "run_times": ["search of a film's placings with PET-MAD (104 atoms): 49 s on 16 vCPUs (AMD EPYC).", "r²SCAN+rVV10 relaxation of a slab, 5 runs (48 to 104 atoms): 35 to 947 s each on 16 vCPUs (AMD EPYC, Intel Xeon).", "r²SCAN+rVV10 relaxation of a joined cell (104 atoms): 309 s on 16 vCPUs (AMD EPYC).", "r²SCAN+rVV10 relaxation of a bare slab, 2 runs (48 atoms): 29 to 31 s each on 16 vCPUs (AMD EPYC).", "r²SCAN+rVV10 relaxation of a bare film in the DFT code, 2 runs (56 atoms): 105 to 650 s each on 16 vCPUs (Intel Xeon).", "r²SCAN+rVV10 single point of a crystal (2 atoms): 5 s on 16 vCPUs (Intel Xeon).", "HSE06 single point of a crystal (2 atoms): 12 s on 16 vCPUs (Intel Xeon).", "r²SCAN+rVV10 single point of a joined cell (104 atoms): 57 s on 16 vCPUs (AMD EPYC)."]}